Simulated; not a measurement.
{"material": "Al0.67Sc0.33N with Lu on 2.08% of the cation sites, stress-free", "wanted": "its permittivity, stiffness and piezoelectric constants", "series": ["Wurtzites with 1 Lu on cation sites, in a cell of 48 formula units, stress-free: the host changes", "Al0.67Sc0.33N with 1 X on cation sites, in a cell of 48 formula units, stress-free: the element X changes", "Al0.67Sc0.33N with n Lu on cation sites, in a cell of 48 formula units, stress-free: the number n changes"], "method": "Plane-wave PAW DFT in our DFT code, at 0 K, in a neutral periodic cell of 48 formula units, Al31Sc16LuN48, with a smooth cutoff centred at 570 eV (510 in HSE06). Structures were searched with the learned potential PET-MAD, and relaxed on the forces of r²SCAN+rVV10. The cations are in one fixed quasi-random arrangement. The cell's a and c are relaxed, and it keeps its hexagonal shape. Values in r²SCAN, PBEsol, LDA and HSE06 are each relaxed again in that functional, on its own lattice. Gaps are between the last filled and the first empty level on four k-points that include Γ, after a search for lower electronic states. Optical permittivities and Born charges are by perturbation theory, on k-points that our DFT code refines. The ions' harmonic response, the stiffness and the Berry phases are by finite differences on the k-point (¼, ¼, ¼), and in HSE06 on those four points.", "definitions": "Permittivities are relative and at fixed strain, stiffnesses are at fixed field, and piezoelectric constants are the proper ones. All are those of one domain, with no part from moving walls, hopping defects or a change of phase. Axis 3 is c, from a cation to the anion that it bonds along c, and the tensors are averaged about it. d33f = e33/C33 and e31f = e31 − e33·C13/C33 are a clamped film's, kt² = e33²/(e33² + ε₀·ε33·C33), and the sound speed is the longitudinal one at open circuit. The effective polar frequency is that at which one vibration with all the Born charges' strength would give the ions' part of the permittivity. The shifts are means along axis 3, for a field or a strain along it, and linearity is tested only there. Coordinations are Hoppe's effective ones.", "known_errors": ["Mean errors of r²SCAN+rVV10 against measurements at room temperature, with marks that were set beforehand: undoped wurtzites' stiffness, 5% on 15 values (mark 10%); undoped wurtzites' piezoelectric constants, 17% on 6 values (mark 20%); undoped wurtzites' static permittivity, 8% on 5 values (mark 15%); AlScN's stiffness, 5% on 14 values (mark 10%) and 8% on 6 changes with doping (mark 50%); AlScN's piezoelectric constants e, 10% on 11 values (mark 20%) and 22% on 2 changes with doping (mark 50%); AlScN's piezoelectric constants d, 13% on 7 values (mark 30%); d33 in wurtzite alloys other than AlScN, 57% on 4 values (mark 30%), which misses; their gain in d33, 37% on 6 changes with doping (mark 50%); AlN alloys' coupling, 36% on 7 values (mark 30%) and 65% on 2 changes with doping (mark 50%), which misses; AlN alloys' sound speed, 6% on 5 values (mark 7%) and 20% on 3 changes with doping (mark 50%); AlN alloys' static permittivity, 19% on 8 values (mark 20%); wurtzites' optical permittivity, 12% on 11 values (mark 10%) and 37% on 5 changes with doping (mark 50%), which misses.", "For AlN and its alloys alone, the sizes were off by these amounts: static permittivity −35 to +15% (9 values); constants e −13 to +24% (14 values); constants d −22 to +28% (9 values); coupling −4 to +94% (7 values); stiffness −16 to +14% (19 values); optical permittivity −6 to −3% (3 values).", "Most alloys' measured values are films' or resonators', and laboratories differ by up to about half, so that error may not all be the method's. Strained films, GaN's piezoelectric constants and hosts other than AlN, GaN and ZnO weren't checked against measurements.", "Against denser k-meshes, in three alloys, the semilocal permittivities, stiffnesses and e33 moved by 0.2% at most, and the shears' e by under 2%.", "In 8 polar cells VASP, along our DFT code's patterns of shifts, differed on average by 12.6% in the ions' part of ε33, 1.2% in e33 and 0.3% in C33.", "In 12 nitride alloys, the standard deviation between two or three quasi-random arrangements was 0 to 8% in e33, 1 to 12% in d33f and 0 to 5% in ε33."], "phases": {"wurtzite": {"static_permittivity_33": {"r²SCAN+rVV10": 13.04, "r²SCAN": 13.0, "PBEsol": 14.05, "LDA": 13.91, "HSE06": 12.87}, "static_permittivity_11": {"r²SCAN+rVV10": 9.51, "r²SCAN": 9.55, "PBEsol": 10.07, "LDA": 9.88, "HSE06": 9.31}, "optical_permittivity_33": {"r²SCAN+rVV10": 5.26, "r²SCAN": 5.23, "PBEsol": 5.77, "LDA": 5.72, "HSE06": 4.99}, "optical_permittivity_11": {"r²SCAN+rVV10": 5.03, "r²SCAN": 5.0, "PBEsol": 5.47, "LDA": 5.43, "HSE06": 4.78}, "e33_C_per_m2": {"r²SCAN+rVV10": 2.56, "r²SCAN": 2.45, "PBEsol": 2.73, "LDA": 2.9, "HSE06": 2.56}, "e31_C_per_m2": {"r²SCAN+rVV10": -0.74, "r²SCAN": -0.7, "PBEsol": -0.76, "LDA": -0.81, "HSE06": -0.72}, "e15_C_per_m2": {"r²SCAN+rVV10": -0.24, "r²SCAN": -0.23, "PBEsol": -0.24, "LDA": -0.25, "HSE06": -0.23}, "d33_pm_per_V": {"r²SCAN+rVV10": 24.3, "r²SCAN": 22.0, "PBEsol": 32.4, "LDA": 36.2, "HSE06": 24.2}, "d31_pm_per_V": {"r²SCAN+rVV10": -8.8, "r²SCAN": -7.9, "PBEsol": -11.6, "LDA": -12.8, "HSE06": -8.7}, "d15_pm_per_V": {"r²SCAN+rVV10": -2.3, "r²SCAN": -2.2, "PBEsol": -2.5, "LDA": -2.5, "HSE06": -2.2}, "d33f_pm_per_V": {"r²SCAN+rVV10": 12.62, "r²SCAN": 11.84, "PBEsol": 15.25, "LDA": 16.05, "HSE06": 12.66}, "e31f_C_per_m2": {"r²SCAN+rVV10": -2.44, "r²SCAN": -2.26, "PBEsol": -2.79, "LDA": -3.09, "HSE06": -2.42}, "thickness_coupling_kt2_percent": {"r²SCAN+rVV10": 21.8, "r²SCAN": 20.1, "PBEsol": 25.1, "LDA": 27.4, "HSE06": 22.1}, "C33_GPa": {"r²SCAN+rVV10": 203, "r²SCAN": 207, "PBEsol": 179, "LDA": 181, "HSE06": 202}, "C11_GPa": {"r²SCAN+rVV10": 308, "r²SCAN": 306, "PBEsol": 291, "LDA": 306, "HSE06": 310}, "C12_GPa": {"r²SCAN+rVV10": 150, "r²SCAN": 146, "PBEsol": 148, "LDA": 158, "HSE06": 148}, "C13_GPa": {"r²SCAN+rVV10": 135, "r²SCAN": 132, "PBEsol": 133, "LDA": 142, "HSE06": 134}, "C44_GPa": {"r²SCAN+rVV10": 103, "r²SCAN": 102, "PBEsol": 97, "LDA": 102, "HSE06": 104}, "sound_speed_along_c_km_per_s": {"r²SCAN+rVV10": 8.51, "r²SCAN": 8.52, "PBEsol": 8.16, "LDA": 8.23, "HSE06": 8.52}, "gap_eV": {"r²SCAN+rVV10": 3.74, "r²SCAN": 3.78, "PBEsol": 3.24, "LDA": 3.19, "HSE06": 4.61}, "lattice_constants_A": {"r²SCAN+rVV10": [3.275, 4.998], "r²SCAN": [3.277, 5.018], "PBEsol": [3.282, 4.975], "LDA": [3.26, 4.916], "HSE06": [3.277, 5.0]}, "what_explains_them_in_r²SCAN+rVV10": {"c_over_a": 1.526, "mean_u": 0.3961, "least_and_most_buckling_of_a_column_A": [0.34, 0.62], "volume_per_cation_site_A3": 23.22, "density_g_per_cm3": 3.581, "by_element": {"Al": {"coordination": 4.0, "bond_A": 1.909, "bader_charge_e": 2.49, "born_charge_11_33_e": [2.64, 2.77], "shift_against_N_pm_per_MV_per_cm": 0.27, "shift_against_N_pm_per_percent_of_strain": 1.05}, "Sc": {"coordination": 4.0, "bond_A": 2.075, "bader_charge_e": 1.88, "born_charge_11_33_e": [3.0, 3.26], "shift_against_N_pm_per_MV_per_cm": 0.45, "shift_against_N_pm_per_percent_of_strain": 2.28}, "Lu": {"coordination": 4.0, "bond_A": 2.137, "bader_charge_e": 1.9, "born_charge_11_33_e": [2.78, 2.86], "shift_against_N_pm_per_MV_per_cm": 0.37, "shift_against_N_pm_per_percent_of_strain": 2.4}, "N": {"coordination": 3.8, "bond_A": 1.952, "bader_charge_e": -2.28, "born_charge_11_33_e": [-2.77, -2.93]}}, "largest_shear_stress_that_the_held_shape_leaves_GPa": 0.5, "effective_polar_frequency_11_33_per_cm": [610, 490], "ions'_part_of_the_permittivity_33": {"linear": 7.78, "between fields of ±1 MV/cm": 7.77}, "with_the_ions_clamped": {"e33_C_per_m2": -0.5, "C33_GPa": 359}, "ions'_part_of_e33_C_per_m2": {"linear": 3.06, "between strains of ±0.5%": 3.06}}}}, "changes": {"from": "AlN with Sc on 33.3% of the cation sites, stress-free", "the wurtzite phase's static permittivity along c": {"r²SCAN+rVV10": 0.11, "r²SCAN": 0.11, "PBEsol": 0.14, "LDA": 0.15, "HSE06": 0.09, "methods_agree_on_the_sign": "yes"}, "the wurtzite phase's e33, in C/m²": {"r²SCAN+rVV10": 0.04, "r²SCAN": 0.04, "PBEsol": 0.04, "LDA": 0.05, "HSE06": 0.03, "methods_agree_on_the_sign": "yes"}, "the wurtzite phase's d33 with its plane clamped, in pm/V": {"r²SCAN+rVV10": 0.56, "r²SCAN": 0.52, "PBEsol": 0.73, "LDA": 0.76, "HSE06": 0.49, "methods_agree_on_the_sign": "yes"}, "the wurtzite phase's thickness coupling kt², in %": {"r²SCAN+rVV10": 0.8, "r²SCAN": 0.8, "PBEsol": 1.1, "LDA": 1.0, "HSE06": 0.7, "methods_agree_on_the_sign": "yes"}, "the wurtzite phase's C33, in GPa": {"r²SCAN+rVV10": -6, "r²SCAN": -6, "PBEsol": -6, "LDA": -6, "HSE06": -6, "methods_agree_on_the_sign": "yes"}}, "r²SCAN+rVV10_structure_of_the_wurtzite_phase": {"cell_A": [[9.826, 0.0, 0.0], [0.0, 11.346, 0.0], [0.0, 0.0, 9.996]], "fractional_positions": {"Al": "0.9983 0.0118 0.0025; 0.1669 0.2427 0.0005; 0.9970 0.1601 0.2518; 0.9936 0.0067 0.5030; 0.1534 0.2531 0.5033; 0.9947 0.1698 0.7528; 0.1654 0.4109 0.7550; 0.1598 0.9275 0.2550; 0.9919 0.4940 0.5171; 0.9944 0.6671 0.7505; 0.1600 0.9251 0.7525; 0.3339 0.1693 0.2626; 0.5064 0.4095 0.2593; 0.5106 0.2491 0.4999; 0.3396 0.4946 0.0079; 0.5021 0.7471 0.9979; 0.5093 0.9207 0.2592; 0.5137 0.7511 0.5058; 0.5052 0.9123 0.7457; 0.8316 0.2454 0.9996; 0.6682 0.1618 0.2589; 0.6736 0.9987 0.5048; 0.8331 0.2483 0.5054; 0.6740 0.1638 0.7476; 0.8287 0.4113 0.7521; 0.6597 0.4972 0.9990; 0.8325 0.9245 0.2576; 0.6773 0.5020 0.5057; 0.8293 0.7518 0.5136; 0.6714 0.6669 0.7529; 0.8389 0.9241 0.7477", "Sc": "0.1623 0.4049 0.2400; 0.9964 0.4906 0.9777; 0.1649 0.7586 0.9868; 0.1613 0.7562 0.5069; 0.3347 0.9992 0.0062; 0.5020 0.2530 0.0008; 0.3364 0.9988 0.4833; 0.3304 0.1642 0.7341; 0.5054 0.4170 0.7390; 0.3387 0.6741 0.2393; 0.3311 0.4956 0.4860; 0.3377 0.6660 0.7487; 0.6691 0.9999 0.9956; 0.8275 0.4064 0.2477; 0.8284 0.7587 0.9847; 0.6642 0.6696 0.2451", "Lu": "0.9947 0.6692 0.2510", "N": "0.9960 0.0020 0.1947; 0.1660 0.2270 0.1919; 0.9941 0.1676 0.4433; 0.1443 0.4124 0.4483; 0.9995 0.0078 0.6921; 0.1477 0.2547 0.6921; 0.9988 0.1736 0.9439; 0.1842 0.4051 0.9504; 0.9940 0.4928 0.1820; 0.1689 0.7708 0.1983; 0.9853 0.6579 0.4716; 0.1476 0.9275 0.4422; 0.9979 0.4964 0.7149; 0.1545 0.7585 0.7182; 0.9964 0.6655 0.9412; 0.1544 0.9356 0.9405; 0.3381 0.0036 0.2270; 0.5022 0.2453 0.2137; 0.3307 0.1858 0.4567; 0.5208 0.4121 0.4525; 0.3339 0.9829 0.6946; 0.5161 0.2409 0.6897; 0.3271 0.1688 0.9421; 0.4982 0.4255 0.9450; 0.3459 0.4893 0.2059; 0.5034 0.7699 0.1853; 0.3466 0.6781 0.4552; 0.5216 0.9100 0.4474; 0.3187 0.4922 0.6920; 0.5180 0.7518 0.6936; 0.3422 0.6575 0.9632; 0.5001 0.9025 0.9338; 0.6674 0.0033 0.2066; 0.8315 0.2308 0.1904; 0.6718 0.1628 0.4494; 0.8335 0.4126 0.4592; 0.6704 0.9995 0.6970; 0.8333 0.2485 0.6949; 0.6755 0.1703 0.9354; 0.8122 0.4050 0.9431; 0.6542 0.4925 0.1887; 0.8257 0.7712 0.1913; 0.6729 0.6657 0.4549; 0.8359 0.9165 0.4517; 0.6839 0.5088 0.6939; 0.8328 0.7559 0.7077; 0.6556 0.6578 0.9444; 0.8484 0.9326 0.9337"}}, "run_times": ["one phase's search with PET-MAD, and its r²SCAN+rVV10 relaxations in our DFT code, 2 runs (96 atoms): 101 to 155 s each on 8 vCPUs (AMD EPYC).", "r²SCAN+rVV10 relaxations and responses to fields and strains, for 1 phase, in our DFT code (96 atoms): 603 s on 16 vCPUs (AMD EPYC).", "the phases relaxed again in r²SCAN, in our DFT code, with steps from PET-MAD (96 atoms): 40 s on 8 vCPUs (AMD EPYC).", "r²SCAN relaxations and responses to fields and strains, for 1 phase, in our DFT code (96 atoms): 418 s on 16 vCPUs (AMD EPYC).", "the phases relaxed again in PBEsol, in our DFT code, with steps from PET-MAD (96 atoms): 43 s on 8 vCPUs (AMD EPYC).", "PBEsol relaxations and responses to fields and strains, for 1 phase, in our DFT code (96 atoms): 318 s on 16 vCPUs (AMD EPYC).", "the phases relaxed again in LDA, in our DFT code, with steps from PET-MAD (96 atoms): 37 s on 8 vCPUs (AMD EPYC).", "LDA relaxations and responses to fields and strains, for 1 phase, in our DFT code (96 atoms): 209 s on 16 vCPUs (AMD EPYC).", "HSE06 relaxations and responses to fields and strains, for 1 phase, in our DFT code (96 atoms): 156 s on one H200."]}